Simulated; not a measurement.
{"formula": "V3Ni12Zn", "space_group": "P4/mmm", "property": "magnetic ground state among collinear orders", "method": {"name": "r²SCAN", "program": "dft", "known_error": "On metals of V to Ni other than oxides and halides in our tests, it told rightly whether a magnet has a net moment or is an antiferromagnet in 82 of 96, made strong magnets' net moments 14% too large on average, and gave moments to 13 of 22 that have no magnetic order. Its competing phases and elements may have used any of our builds. Put on one zero, their energies agreed within 0.13 meV per atom in nine of ten, but about one magnetic run in fifty ended in another state."}, "notes": ["The moments are spins alone, and a site's is that within a sphere whose radius is about 0.4 of its atom's shortest bond.", "A label such as V1 counts that element's sites, in the structure's order.", "Plain r²SCAN's moments in the antiferromagnetic metals that we tested were about right where the measured ones are large, but 1 to 2 μB too high where those are about 2 μB or less. Plain r²SCAN also gives moments, small or large, to many metals that have no magnetic order."], "caution": "Some of these results are doubtful; see the notes after them.", "structure": {"cell": {"a": 3.522, "c": 14.071}, "sites": [["V", "1a", 0, 0, 0], ["V", "2g", 0, 0, 0.255], ["Ni", "1c", 0.5, 0.5, 0], ["Ni", "1d", 0.5, 0.5, 0.5], ["Ni", "2h", 0.5, 0.5, 0.2481], ["Ni", "4i", 0, 0.5, 0.1256], ["Ni", "4i", 0, 0.5, 0.3714], ["Zn", "1b", 0, 0, 0.5]], "relaxed_in": "r²SCAN", "starting_structure": "a calculated one from the Alexandria database"}, "values": {"magnetic_order": "antiferromagnetic", "kind_of_order_is_decided_in_this_method": true, "net_moment_μB_per_formula_unit": 0.0, "site_moments_μB": {"V1": [0.96, -0.96], "V2": [0.23, -0.23]}, "list_of_orders": [{"order": "the ground state's order (spins opposed in all of the V1–V1 pairs at 3.52 Å, none at 4.98 Å and none at 14.07 Å)", "energy_meV_per_magnetic_atom": -9.9}, {"order": "spins opposed in all of the V1–V1 pairs at 3.52 Å, none at 4.98 Å and all at 14.07 Å", "energy_meV_per_magnetic_atom": -9.7}, {"order": "parallel spins", "energy_meV_per_magnetic_atom": 0}, {"order": "spins opposed in none of the V1–V1 pairs at 3.52 Å, none at 4.98 Å and all at 14.07 Å", "energy_meV_per_magnetic_atom": 0.6}]}, "ground_state": {"method": "r²SCAN", "program": "dft", "energy_above_hull_meV_per_atom": 24}, "notes_on_the_results": {"notes": ["By their coarse meshes of k-points, the list's energies can be several meV off.", "Spins are opposed in all of the V1–V1 pairs at 3.52 Å and in none at 4.98 Å. The spins form alternating (110) layers, 2.5 Å apart.", "This is the lowest state found from eight collinear starts. The list's distances and energies, per magnetic atom, are from rougher runs with fewer k-points, on the structure relaxed from parallel spins. With the full k-points, and relaxed only where that promised a gain, this state lies 12.2 meV per magnetic atom below parallel spins. Relaxing this order promised next to no gain, so its structure is the one to which the parallel start relaxed. The list leaves out further states, from +23 up. The atoms that count as magnetic here are 1/3 of the V."]}}